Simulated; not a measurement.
{"formula": "Na3NpO4", "space_group": "Fmmm", "property": "electronic permittivity and Born charges", "method": {"name": "HSE06 perturbation theory, with the ions held, on the structure from r²SCAN, in its magnetic order and averaged over that order's domains", "program": "dft", "known_error": "In our tests of HSE06 on 15 magnetic insulators, beside four in which it gave no value or didn't finish, the electronic permittivity was typically 6% from the measured one, and no crystal's mean error was much over 10%, except in two compounds of Eu, whose values were 20 and 51% too high."}, "notes": ["The indices and the reflectance, at normal incidence, hold well below the gap and above the vibrations, and the polarisability is by Clausius and Mossotti's relation. A single permittivity is a mean over directions, and the single index and the reflectance follow from the mean electronic permittivity. The principal indices are listed lowest first, and the birefringence is their spread.", "Tensors have x along a and y in the plane of a and b, and a Born tensor is that of the atom at its site's listed position, with a row for each direction of the field. An element's sites are numbered in the structure's order.", "The structure's stability wasn't tested in HSE06.", "The values leave out spin–orbit coupling.", "The remaining notes are on the crystal's structure and ground state.", "A partly filled 5f shell has several states in r²SCAN, and a calculation can end in one that is up to 0.1 eV per atom above the lowest, with another gap and another ranking of the magnetic orders.", "The ground state's moments on neptunium are the spins alone, without the orbital moments that spin–orbit coupling brings. The real moments on neptunium, and their order, may be quite different, or they may vanish.", "r²SCAN puts the filled 5f levels of neptunium too high and the empty ones too low, so the real gap may be much wider than r²SCAN's, as it was by 1.5 to 2 eV in our tests of three dioxides.", "With spin–orbit coupling a gap in r²SCAN is usually too narrow, so it needn't be nearer the real one than the gap without.", "r²SCAN can choose the wrong magnetic order, or give one to a crystal that really has none."], "caution": "Some of these results are doubtful; see the notes after them.", "values": {"electronic_permittivity": 3.28, "refractive_index": 1.81, "principal_refractive_indices": [1.754, 1.812, 1.87], "birefringence": 0.116, "reflectance_below_the_gap": 0.083, "electronic_polarisability_Å3_per_formula_unit": 10.9, "electronic_permittivity_tensor": [[3.08, 0, 0], [0, 3.28, 0], [0, 0, 3.5]], "born_charges_e": [{"site": "Na1", "mean": 1.02, "tensor": [[1.0, -0.27, 0], [-0.51, 1.08, 0], [0, 0, 0.98]]}, {"site": "Na2", "mean": 1.02, "tensor": [[0.98, 0, 0], [0, 1.1, 0], [0, 0, 0.98]]}, {"site": "Na3", "mean": 1.17, "tensor": [[1.24, 0, 0], [0, 1.23, 0], [0, 0, 1.04]]}, {"site": "Np", "mean": 4.79, "tensor": [[3.95, 0, 0], [0, 5.11, 0], [0, 0, 5.31]]}, {"site": "O1", "mean": -2.4, "tensor": [[-3.1, 0, 1.85], [0, -1.09, 0], [1.81, 0, -3.01]]}, {"site": "O2", "mean": -2.14, "tensor": [[-2.09, 0, 0], [0, -1.09, 0], [0, 0, -3.23]]}, {"site": "O3", "mean": -1.73, "tensor": [[-0.99, 0, 0], [0, -3.17, 0.04], [0, 0.03, -1.04]]}]}, "structure": {"cell": {"a": 6.652, "b": 9.512, "c": 13.35}, "sites": [["Na", "8e", 0.25, 0.25, 0], ["Na", "8f", 0.25, 0.25, 0.25], ["Na", "8i", 0, 0, 0.1172], ["Np", "8i", 0, 0, 0.3688], ["O", "8d", 0.25, 0, 0.25], ["O", "8g", 0.2781, 0, 0], ["O", "16m", 0, 0.2071, 0.3724]], "relaxed_in": "r²SCAN", "starting_structure": "a measured one from the Crystallography Open Database"}, "ground_state": {"method": "r²SCAN", "program": "dft", "energy_above_hull_meV_per_atom": 0, "magnetic_order": "antiferromagnetic"}, "notes_on_the_results": {"notes": ["Where the gap without exact exchange is narrow or closed, as it is here, HSE06's electronic permittivity can be far off.", "The remaining notes are on the crystal's structure and ground state.", "In its magnetic order, a distortion strains the crystal by up to 0.4%, which is averaged out in the structure that is given.", "The ground state's band edges weren't searched for again with spin–orbit coupling, so its gap with that may be too wide."]}, "run_times": {"this_property": ["HSE06 single point (32 atoms, 24 k-points, spin-polarised): 70 min on 16 vCPUs (AMD EPYC).", "HSE06 DFPT permittivity and Born charges with their ground state (32 atoms, 24 k-points, spin-polarised): 70 min on 32 vCPUs (AMD EPYC).", "Together these used 56 vCPU-hours."]}}